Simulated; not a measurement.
{"formula": "HfZr2NiPd3As4", "space_group": "Pm", "property": "band gap", "method": {"name": "HSE06, without phonons or spin–orbit coupling, but for the values that name the coupling", "program": "dft", "known_error": "In our tests HSE06 closed several narrow gaps, of up to 0.3 eV, and an optical one of 0.75 eV. A zero can also be false where the real crystal has a lower symmetry."}, "values": {"band_gap_eV": 0.0, "band_gap_with_spin_orbit_eV": 0.0}, "structure": {"cell": {"a": 6.599, "b": 3.886, "c": 7.593, "beta": 90.32}, "sites": [["Hf", "1a", 0, 0, 0], ["Zr", "1b", 0.0739, 0.5, 0.6212], ["Zr", "1b", 0.5694, 0.5, 0.4896], ["Ni", "1a", 0.9058, 0, 0.3648], ["Pd", "1a", 0.3897, 0, 0.7536], ["Pd", "1b", 0.1625, 0.5, 0.2478], ["Pd", "1b", 0.6904, 0.5, 0.8779], ["As", "1a", 0.2878, 0, 0.4278], ["As", "1a", 0.7893, 0, 0.6702], ["As", "1b", 0.287, 0.5, 0.9389], ["As", "1b", 0.7748, 0.5, 0.1971]], "relaxed_in": "r²SCAN", "starting_structure": "a calculated one from the Open Quantum Materials Database"}, "ground_state": {"method": "r²SCAN", "program": "dft", "energy_above_hull_meV_per_atom": 18, "band_gap_eV": 0.0, "band_gap_with_spin_orbit_eV": 0.0, "magnetic_order": "none"}, "notes_on_the_results": {"notes": ["The valence and conduction bands overlap, by at least 0.56 eV.", "When HSE06 is made self-consistent with spin–orbit coupling, any gap is still under 0.05 eV."]}, "run_times": {"this_property": ["HSE06 single point with band energies (11 atoms, 72 k-points, bands at 11 k-points): 51 s on 16 vCPUs (AMD EPYC).", "HSE06+SOC single point with band energies (11 atoms, 72 k-points, bands at 2 k-points): 4.8 min on 32 vCPUs (AMD EPYC).", "Together these used 2.8 vCPU-hours."]}}